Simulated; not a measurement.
{"material": "amorphous ZrO₂ on monolayer WS₂", "family": "amorphous insulators on monolayer channels", "design": {"channel": "WS2", "host": "Zr", "guest": null, "share": 0.2, "nitrogen": 0}, "what": "one periodic stack of amorphous ZrO₂ and monolayer WS₂, with two interfaces", "formula": "W12Zr37H8O78S24", "method": "A stack is periodic, with one perfect trigonal prismatic sheet of 12 formula units between the two faces of a film of the insulator. The film was melted and quenched alone by the learned potential PET-MAD, with every mass set to 25 u, and four hydrogens on each face, which extra anions balance (two H₂O in an oxide). Restraints kept it within 21 Å, the anions apart, and each hydrogen on an anion near its face. That potential, with D3's dispersion, laid the sheet on the film and set the stack's height. Then r²SCAN+rVV10 relaxed its atoms for up to about eight steps at Γ, and r²SCAN at one other k-point lined up the sheet and the film's middle by the potentials at their atoms. The insulator's edges are medians over 6 cells of the glass alone, which PET-MAD quenched and r²SCAN relaxed. They are from PBE0 with 1/ε∞ of exact exchange, in one snapshot of PET-MAD's zero-point and 300 K vibrations. The sheet is cut from the 2H crystal, as r²SCAN+rVV10 relaxes that. Its edges are the free sheet's in HSE06, each moved as spin–orbit coupling moves r²SCAN's. The code is our DFT code, but for the crystal, the spin–orbit shifts and the glass's ε∞, which are VASP's.", "check_against_measurements": {"summary": "This method failed its check, against 20 barriers for holes by photoemission on MoS₂ and WS₂ of one or more layers. A change of insulator was 1.31 eV off (root mean square), where 0.5 was allowed and predicting no change gives 1.28. The values were 1.0 eV off, and the worst, one each of TiO₂ and ZnO, 2.5 eV. Three changes of channel on silica were 0.95 eV off, against 0.57. Six conduction edges by internal photoemission were from 0.4 eV too low to 1.4 eV too high. These figures are from before hydrogen was tethered to the anions in the melt. The channel's gap, which the barrier for electrons subtracts, is unchecked, as are the density, the permittivity and the bonds.", "properties": {}}, "caveats": ["The barriers rest on the dipoles of the film's faces, which the potential and the assumed amount of hydrogen set, and the standard errors leave that out. The potential feels no long-range field, and nothing keeps a film unpolarised. So a stack's barriers are for the film's middle, between faces whose own can differ by 2 eV. An insulator that is grown on a sheet may meet it quite differently, and its screening of the sheet's gap isn't included.", "A stack has a gap if r²SCAN gives it over 0.3 eV at its one k-point. The others are averaged in, and the mean is unsound if they are the majority.", "By our own rule, a cell is partly crystallised if its cations' strongest Bragg peak is over half a perfect crystal's. Glassy ones have 0.15 to 0.4 of it, and some lie between.", "The hybrid's gaps of these glasses can miss those of real films by about 2 eV either way. Silica's is 9.9 eV against a measured 8.9 (Afanas'ev and Stesmans, 2000).", "The quick quench leaves defects in some films, such as molecules of water, or silicon with under four anions."], "against_photoemission": "In this design's mean, the barrier for holes is 0.22 eV below one group's measured value.", "this_stack": {"electron_barrier_ev": 1.34, "hole_barrier_ev": 2.018, "r2scan_gap_at_one_k_point_ev": 2.463}, "mean_of_all_stacks": {"electron_barrier_ev": 1.363, "hole_barrier_ev": 1.994, "percent_with_a_gap": 100.0}, "partly_crystallised": false, "strongest_bragg_peak_of_the_cations": 0.301, "closest_pair_across_without_hydrogen": {"atoms": "S–O", "angstrom": 2.88}, "hydrogens_on_no_anion": 0, "oxygens_with_two_or_more_hydrogens": 1, "quench_ps": 14.1, "structure_from_learned_potential": {"lattice_angstrom": [[10.97, 0.0, 0.0], [-5.485, 9.5, 0.0], [0.0, 0.0, 23.642]], "sites_fractional": [["W", 0.1361, 0.6506, 0.0572], ["S", 0.8035, 0.3191, 0.9903], ["S", 0.8036, 0.3167, 0.1224], ["W", 0.3039, 0.9851, 0.0565], ["S", 0.9685, 0.6494, 0.992], ["S", 0.9703, 0.6518, 0.1235], ["W", 0.1359, 0.1505, 0.0555], ["S", 0.8036, 0.817, 0.9903], ["S", 0.804, 0.8193, 0.1223], ["W", 0.3038, 0.4852, 0.0563], ["S", 0.9697, 0.1514, 0.9895], ["S", 0.9688, 0.1506, 0.1208], ["W", 0.4715, 0.8181, 0.0569], ["S", 0.1375, 0.4863, 0.9903], ["S", 0.1366, 0.4836, 0.1224], ["W", 0.4701, 0.3175, 0.0561], ["S", 0.1365, 0.9829, 0.9902], ["S", 0.137, 0.9858, 0.1222], ["W", 0.6364, 0.6512, 0.0568], ["S", 0.3038, 0.3184, 0.99], ["S", 0.3017, 0.3164, 0.1211], ["W", 0.8028, 0.9842, 0.0556], ["S", 0.4704, 0.6518, 0.9905], ["S", 0.4698, 0.651, 0.123], ["W", 0.6364, 0.1514, 0.0559], ["S", 0.3046, 0.8172, 0.9918], ["S", 0.304, 0.8188, 0.1226], ["W", 0.8027, 0.4841, 0.0575], ["S", 0.4696, 0.1508, 0.99], ["S", 0.4701, 0.1517, 0.1223], ["W", 0.9698, 0.8171, 0.0569], ["S", 0.6372, 0.4848, 0.9907], ["S", 0.6354, 0.484, 0.1228], ["W", 0.9702, 0.3183, 0.0559], ["S", 0.6361, 0.9841, 0.9898], ["S", 0.6378, 0.9863, 0.1219], ["O", 0.8059, 0.1147, 0.8283], ["O", 0.8821, 0.551, 0.3767], ["Zr", 0.5994, 0.9714, 0.8092], ["O", 0.1794, 0.553, 0.3736], ["O", 0.7116, 0.2234, 0.5965], ["O", 0.9319, 0.3788, 0.6578], ["O", 0.4632, 0.4309, 0.6474], ["O", 0.9985, 0.6318, 0.7198], ["Zr", 0.2569, 0.2287, 0.2811], ["O", 0.1306, 0.1781, 0.8065], ["O", 0.5878, 0.4453, 0.3583], ["O", 0.4052, 0.8663, 0.7588], ["O", 0.0226, 0.7141, 0.4833], ["O", 0.2073, 0.3995, 0.6224], ["Zr", 0.042, 0.9602, 0.6334], ["O", 0.8297, 0.7857, 0.6264], ["O", 0.6783, 0.88, 0.2403], ["O", 0.9171, 0.6469, 0.8246], ["O", 0.3031, 0.4846, 0.4513], ["O", 0.3962, 0.6184, 0.5643], ["O", 0.1272, 0.7352, 0.8891], ["Zr", 0.8582, 0.6843, 0.5357], ["Zr", 0.9654, 0.097, 0.5219], ["O", 0.7167, 0.6356, 0.4585], ["Zr", 0.8849, 0.4027, 0.5639], ["O", 0.8032, 0.4727, 0.5043], ["Zr", 0.0103, 0.245, 0.6492], ["O", 0.6423, 0.5775, 0.5644], ["Zr", 0.6931, 0.4414, 0.4254], ["O", 0.4065, 0.8662, 0.3648], ["O", 0.7964, 0.0489, 0.4705], ["Zr", 0.9278, 0.73, 0.3289], ["Zr", 0.5778, 0.9084, 0.303], ["O", 0.5814, 0.6887, 0.6784], ["Zr", 0.1561, 0.3353, 0.3908], ["O", 0.0217, 0.4309, 0.4784], ["Zr", 0.502, 0.5386, 0.5003], ["Zr", 0.223, 0.8335, 0.5204], ["O", 0.7044, 0.9388, 0.3741], ["Zr", 0.5093, 0.0299, 0.588], ["Zr", 0.1223, 0.0064, 0.4137], ["Zr", 0.2939, 0.7807, 0.8344], ["O", 0.4495, 0.9803, 0.5038], ["Zr", 0.7092, 0.2338, 0.6892], ["O", 0.9529, 0.954, 0.7148], ["O", 0.0606, 0.8162, 0.5806], ["O", 0.486, 0.1116, 0.6624], ["O", 0.7712, 0.6654, 0.7347], ["Zr", 0.7587, 0.1438, 0.3932], ["O", 0.3302, 0.0849, 0.3897], ["O", 0.7489, 0.6693, 0.2854], ["Zr", 0.545, 0.5477, 0.3045], ["O", 0.6942, 0.8814, 0.7565], ["O", 0.6012, 0.9306, 0.6245], ["O", 0.132, 0.1454, 0.3511], ["Zr", 0.7492, 0.5008, 0.7792], ["O", 0.3911, 0.8692, 0.2583], ["O", 0.5888, 0.5056, 0.8122], ["O", 0.5032, 0.3612, 0.4661], ["O", 0.6619, 0.112, 0.3196], ["O", 0.1047, 0.1969, 0.2299], ["O", 0.4452, 0.4041, 0.2389], ["O", 0.8227, 0.1191, 0.7019], ["O", 0.8664, 0.5647, 0.6086], ["Zr", 0.737, 0.9028, 0.6686], ["O", 0.3192, 0.092, 0.2733], ["O", 0.0739, 0.3067, 0.7331], ["O", 0.1345, 0.1017, 0.5698], ["O", 0.9114, 0.8666, 0.3848], ["O", 0.4387, 0.1803, 0.5578], ["O", 0.4889, 0.7398, 0.829], ["O", 0.0854, 0.8073, 0.2771], ["O", 0.3818, 0.1973, 0.7619], ["Zr", 0.3772, 0.6896, 0.403], ["O", 0.1028, 0.5766, 0.573], ["Zr", 0.0516, 0.5867, 0.4271], ["O", 0.1234, 0.8226, 0.3825], ["O", 0.8912, 0.885, 0.5065], ["O", 0.5418, 0.7253, 0.4583], ["Zr", 0.4363, 0.1446, 0.467], ["O", 0.461, 0.9479, 0.8684], ["Zr", 0.5599, 0.657, 0.7745], ["O", 0.6464, 0.2309, 0.432], ["Zr", 0.6843, 0.5687, 0.6505], ["O", 0.8483, 0.364, 0.7734], ["O", 0.3146, 0.4044, 0.3314], ["O", 0.2225, 0.6211, 0.6822], ["Zr", 0.1985, 0.4733, 0.5318], ["O", 0.9956, 0.2836, 0.56], ["O", 0.322, 0.3671, 0.5352], ["Zr", 0.103, 0.6956, 0.6414], ["O", 0.1879, 0.1742, 0.6724], ["O", 0.1, 0.1752, 0.4561], ["Zr", 0.3697, 0.0219, 0.7344], ["O", 0.9236, 0.9039, 0.8208], ["Zr", 0.3748, 0.5786, 0.6497], ["O", 0.9045, 0.0447, 0.6128], ["O", 0.2223, 0.0025, 0.4862], ["O", 0.1966, 0.8898, 0.7945], ["O", 0.3698, 0.5061, 0.741], ["O", 0.5021, 0.6931, 0.3353], ["Zr", 0.277, 0.9229, 0.3178], ["O", 0.594, 0.1252, 0.7593], ["Zr", 0.2694, 0.2868, 0.7481], ["O", 0.1711, 0.574, 0.8117], ["Zr", 0.9325, 0.085, 0.7788], ["O", 0.3069, 0.8528, 0.6], ["Zr", 0.7511, 0.8475, 0.4384], ["O", 0.6862, 0.4078, 0.6992], ["Zr", 0.332, 0.2585, 0.5981], ["Zr", 0.0725, 0.4939, 0.744], ["O", 0.1546, 0.8938, 0.686], ["O", 0.2523, 0.6985, 0.4702], ["Zr", 0.0063, 0.8149, 0.7604], ["O", 0.9547, 0.2745, 0.375], ["H", 0.0042, 0.1427, 0.2321], ["H", 0.3773, 0.8718, 0.2181], ["H", 0.7294, 0.8336, 0.2298], ["H", 0.4969, 0.3942, 0.2078], ["H", 0.8291, 0.2858, 0.7993], ["H", 0.9593, 0.9177, 0.8588], ["H", 0.1323, 0.8179, 0.9057], ["H", 0.996, 0.6715, 0.8541]]}, "structure_after_r2scan": {"lattice_angstrom": [[10.97, 0.0, 0.0], [-5.485, 9.5, 0.0], [0.0, 0.0, 23.642]], "sites_fractional": [["W", 0.1164, 0.6178, 0.0566], ["S", 0.7835, 0.2855, 0.9891], ["S", 0.7835, 0.2839, 0.122], ["W", 0.284, 0.9526, 0.0559], ["S", 0.949, 0.6169, 0.9905], ["S", 0.9497, 0.6181, 0.123], ["W", 0.116, 0.1182, 0.0552], ["S", 0.7837, 0.7844, 0.9892], ["S", 0.7834, 0.7853, 0.122], ["W", 0.2833, 0.4518, 0.0559], ["S", 0.9497, 0.1183, 0.9885], ["S", 0.9488, 0.1173, 0.1212], ["W", 0.4517, 0.7854, 0.0563], ["S", 0.1172, 0.453, 0.9894], ["S", 0.1162, 0.4505, 0.1225], ["W", 0.4497, 0.2846, 0.0552], ["S", 0.1165, 0.9509, 0.9894], ["S", 0.117, 0.9527, 0.1222], ["W", 0.6167, 0.6182, 0.0558], ["S", 0.2833, 0.2857, 0.989], ["S", 0.2824, 0.2835, 0.1213], ["W", 0.7831, 0.9516, 0.0552], ["S", 0.4503, 0.6185, 0.9896], ["S", 0.4503, 0.6179, 0.1226], ["W", 0.6167, 0.1182, 0.0552], ["S", 0.2852, 0.7845, 0.9911], ["S", 0.2842, 0.786, 0.1224], ["W", 0.7833, 0.4511, 0.0562], ["S", 0.4498, 0.1182, 0.9888], ["S", 0.451, 0.1191, 0.122], ["W", 0.9501, 0.7846, 0.0562], ["S", 0.6173, 0.4518, 0.9893], ["S", 0.6165, 0.4511, 0.1218], ["W", 0.9502, 0.2848, 0.0553], ["S", 0.6165, 0.9512, 0.9889], ["S", 0.6179, 0.953, 0.1221], ["O", 0.8148, 0.1254, 0.8285], ["O", 0.8855, 0.5597, 0.3771], ["Zr", 0.6092, 0.985, 0.809], ["O", 0.1841, 0.562, 0.3742], ["O", 0.7206, 0.2355, 0.5965], ["O", 0.9404, 0.389, 0.6584], ["O", 0.4721, 0.441, 0.6473], ["O", 0.0081, 0.6422, 0.718], ["Zr", 0.2494, 0.2345, 0.2792], ["O", 0.1395, 0.1882, 0.8067], ["O", 0.5882, 0.4651, 0.3624], ["O", 0.4149, 0.8761, 0.7566], ["O", 0.0282, 0.7238, 0.4832], ["O", 0.2155, 0.4086, 0.6229], ["Zr", 0.0501, 0.9701, 0.6341], ["O", 0.8377, 0.7967, 0.6261], ["O", 0.7058, 0.8965, 0.2497], ["O", 0.9243, 0.6575, 0.8212], ["O", 0.3077, 0.4947, 0.4515], ["O", 0.4033, 0.6284, 0.5641], ["O", 0.1263, 0.7345, 0.8882], ["Zr", 0.8646, 0.6968, 0.536], ["Zr", 0.9734, 0.1077, 0.5221], ["O", 0.7233, 0.6476, 0.4597], ["Zr", 0.8923, 0.415, 0.5634], ["O", 0.8071, 0.4829, 0.5046], ["Zr", 0.0176, 0.255, 0.6491], ["O", 0.65, 0.5906, 0.5649], ["Zr", 0.6981, 0.4536, 0.4265], ["O", 0.4071, 0.8733, 0.3636], ["O", 0.8058, 0.061, 0.4707], ["Zr", 0.9291, 0.7356, 0.328], ["Zr", 0.5837, 0.9207, 0.3023], ["O", 0.5889, 0.6997, 0.6787], ["Zr", 0.1609, 0.345, 0.3911], ["O", 0.0249, 0.4421, 0.4801], ["Zr", 0.5083, 0.5494, 0.5014], ["Zr", 0.2285, 0.8435, 0.5201], ["O", 0.6931, 0.9443, 0.3782], ["Zr", 0.5167, 0.0406, 0.5872], ["Zr", 0.1251, 0.0146, 0.4132], ["Zr", 0.3073, 0.7883, 0.8302], ["O", 0.4544, 0.9912, 0.503], ["Zr", 0.7167, 0.2447, 0.6894], ["O", 0.9589, 0.9628, 0.7151], ["O", 0.0684, 0.827, 0.5808], ["O", 0.4943, 0.1202, 0.6626], ["O", 0.7763, 0.6732, 0.734], ["Zr", 0.7617, 0.1544, 0.394], ["O", 0.3334, 0.0939, 0.3894], ["O", 0.7499, 0.6703, 0.2846], ["Zr", 0.5452, 0.5546, 0.3031], ["O", 0.701, 0.8924, 0.7568], ["O", 0.6109, 0.9425, 0.6235], ["O", 0.1343, 0.1544, 0.3517], ["Zr", 0.7558, 0.5107, 0.7815], ["O", 0.4016, 0.8867, 0.2563], ["O", 0.596, 0.5204, 0.8135], ["O", 0.5091, 0.371, 0.468], ["O", 0.6727, 0.1248, 0.3188], ["O", 0.0918, 0.206, 0.2315], ["O", 0.4459, 0.4004, 0.2398], ["O", 0.8306, 0.129, 0.7018], ["O", 0.8728, 0.5749, 0.6083], ["Zr", 0.7449, 0.9138, 0.6685], ["O", 0.3068, 0.0934, 0.2724], ["O", 0.0814, 0.3153, 0.7331], ["O", 0.1418, 0.1112, 0.5703], ["O", 0.9124, 0.8755, 0.3838], ["O", 0.4428, 0.1881, 0.5583], ["O", 0.4923, 0.7506, 0.8279], ["O", 0.087, 0.8032, 0.2767], ["O", 0.391, 0.2085, 0.7615], ["Zr", 0.3837, 0.7002, 0.4024], ["O", 0.1109, 0.5872, 0.5733], ["Zr", 0.0565, 0.5957, 0.4269], ["O", 0.1246, 0.8321, 0.3818], ["O", 0.9009, 0.8969, 0.5054], ["O", 0.5462, 0.7333, 0.4582], ["Zr", 0.4394, 0.1548, 0.4665], ["O", 0.4657, 0.9567, 0.867], ["Zr", 0.5673, 0.6675, 0.7743], ["O", 0.6492, 0.2418, 0.4308], ["Zr", 0.694, 0.5786, 0.6512], ["O", 0.8551, 0.3733, 0.7729], ["O", 0.3134, 0.4119, 0.3295], ["O", 0.231, 0.6303, 0.6821], ["Zr", 0.2049, 0.483, 0.5317], ["O", 0.004, 0.2944, 0.5603], ["O", 0.3283, 0.3772, 0.5357], ["Zr", 0.1142, 0.708, 0.6414], ["O", 0.1971, 0.1843, 0.673], ["O", 0.1084, 0.1864, 0.4566], ["Zr", 0.3756, 0.0327, 0.7341], ["O", 0.9302, 0.914, 0.8213], ["Zr", 0.3835, 0.5887, 0.6495], ["O", 0.9114, 0.0549, 0.6123], ["O", 0.2263, 0.0118, 0.4859], ["O", 0.2054, 0.8963, 0.7945], ["O", 0.3774, 0.5166, 0.7406], ["O", 0.5023, 0.7005, 0.3329], ["Zr", 0.2769, 0.9281, 0.3165], ["O", 0.6009, 0.1361, 0.7597], ["Zr", 0.2779, 0.2979, 0.7489], ["O", 0.1761, 0.5815, 0.811], ["Zr", 0.9413, 0.0952, 0.7791], ["O", 0.3154, 0.8642, 0.5994], ["Zr", 0.7556, 0.8572, 0.4385], ["O", 0.6952, 0.4176, 0.6994], ["Zr", 0.3381, 0.2685, 0.5987], ["Zr", 0.0772, 0.502, 0.7429], ["O", 0.1643, 0.9052, 0.6861], ["O", 0.2578, 0.7094, 0.4694], ["Zr", 0.0107, 0.82, 0.7622], ["O", 0.9591, 0.2857, 0.3773], ["H", 0.9923, 0.1682, 0.2362], ["H", 0.3836, 0.8876, 0.2164], ["H", 0.752, 0.8478, 0.2349], ["H", 0.4969, 0.3818, 0.2109], ["H", 0.838, 0.2973, 0.7996], ["H", 0.9504, 0.9172, 0.8611], ["H", 0.1308, 0.817, 0.9052], ["H", 0.0368, 0.6933, 0.8637]]}, "definitions": "The barrier for holes is the channel's valence edge less the insulator's, and that for electrons is the insulator's conduction edge less the channel's. By our own rule, the glass's valence edge passes over one filled level for every 20 anions, which in oxides usually puts it 0.2 to 0.7 eV under the highest, and with nitrogen can put it further. Its conduction edge passes over up to as many empty levels that are spread over fewer than ten atoms.", "run_times": ["r²SCAN and HSE06 on the channel in our DFT code, 2 runs (3 to 12 atoms): 22 to 28 s each on 16 vCPUs (AMD EPYC, Intel Xeon).", "melt, quench and vibrations of the glass with PET-MAD, 6 runs (99 atoms): 888 to 1,535 s each on 4 vCPUs (AMD EPYC, Intel Xeon).", "r²SCAN relaxation of the glass in our DFT code, 6 runs (99 atoms): 70 to 394 s each on 16 vCPUs (AMD EPYC, Intel Xeon).", "levels of the glass in our DFT code, once with HSE06 and twice with dielectric-dependent PBE0, 6 runs (99 atoms): 195 to 486 s each on 16 vCPUs (AMD EPYC, Intel Xeon).", "melt and quench of the film with PET-MAD, 16 runs (123 atoms): 1,994 to 2,267 s each on 4 vCPUs (AMD EPYC).", "relaxation of the sheet on the film with PET-MAD and D3, 16 runs (159 atoms): 308 to 803 s each on 4 vCPUs (AMD EPYC, Intel Xeon).", "r²SCAN+rVV10 relaxation of the stack in our DFT code, 16 runs (159 atoms): 62 to 184 s each on 16 vCPUs (AMD EPYC, Intel Xeon)."]}